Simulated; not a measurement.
{"formula": "ZrNiAl2", "space_group": "Pnma", "property": "optical response and colour of a metal", "method": {"name": "r²SCAN", "program": "dft", "known_error": "In our tests on 21 metals, its reflectance near 633 nm missed the measured one by 4 percentage points in the median, but by 19 to 28 in copper, TiN and AuAl₂, and in an earlier test by 38 in VN."}, "notes": ["The spectrum is that of independent particles, without local fields or spin–orbit coupling. The free electrons' damping isn't calculated, but taken as 0.1 eV. The transitions between bands are smeared by 0.1 eV, and their lifetimes, which would smooth peaks and dips, are left out.", "A reflectance is a flat surface's at normal incidence, and the colour is that of its mirror reflection in daylight. They and ε are means over polarisations. The film is free-standing and has that mean ε, and the sunlight is AM1.5G. The sphere is far smaller than the wavelength, and a value for a range is a mean over photon energy.", "The lowest plasmon is taken as the first energy at which ε₁ rises through zero with an ε₂ under 2, or under 5 if that zero is sharp. The strongest peak of energy loss can lie far higher. Over 8 eV ε₁ often grazes zero, so the plasmon can be many eV wide, and another zero could have counted. Its energy hasn't been tested against measurement."], "structure": {"cell": {"a": 7.399, "b": 6.501, "c": 5.225}, "sites": [["Zr", "4c", 0.0298, 0.25, 0.1086], ["Ni", "4c", 0.4017, 0.25, 0.8633], ["Al", "8d", 0.1803, 0.0511, 0.6037]], "relaxed_in": "r²SCAN", "starting_structure": "a calculated one from the Alexandria database"}, "values": {"unscreened_plasma_energy_of_free_electrons_eV": 2.52, "least_unscreened_plasma_energy_over_polarisations_eV": 2.09, "polarisation_of_plasmon_and_onset": "along a", "lowest_plasmon_eV": 16.67, "interband_onset_eV": null, "reflectance_percent": {"450 nm": 42, "550 nm": 52, "633 nm": 55, "650 nm": 56}, "permittivity_at_633_nm": {"ε1": -2.1, "ε2": 20}, "interband_ε2": {"0.5 eV": 49, "0.75 eV": 47, "1 eV": 47, "1.25 eV": 37, "1.5 eV": 26, "2 eV": 20, "3 eV": 13, "5 eV": 11}, "plasmonic_quality_−ε1/ε2_at_633_nm": 0.1, "colour_CIELAB": {"L*": 77, "a*": 1, "b*": 8, "C*": 8}, "sunlight_absorbed_by_an_opaque_piece_percent": 44, "daylight_through_a_10_nm_film_percent": 27, "width_of_hyperbolic_range_eV": 0.0, "absorption_of_a_small_sphere_in_water_um2_per_um3": {"400 to 700 nm": 16, "700 to 1350 nm": 4.7}, "mean_interband_ε2_from_800_to_2500_nm": 41}, "ground_state": {"method": "r²SCAN", "program": "dft", "energy_above_hull_meV_per_atom": 35, "magnetic_order": "none"}, "notes_on_the_results": {"notes": ["The free electrons' plasma energy is 2.52 eV (2.8 along a, 2.1 along b and 2.6 along c). The plasmon is given for light polarised along a, where the crystal conducts best. That polarisation's ε₁ first rises through zero at 0.41 eV, but with an ε₂ of 69 that is too damped to count as a plasmon. The lowest zero that is sharp, or has little loss, is the plasmon at 16.67 eV.", "Up to 8 eV, the mean ε₂ of the transitions between bands has a local peak of 14 at 4.2 eV. For light polarised along a, the ε₂ of the transitions between bands is already over 1 at 0.3 eV, the lowest energy that is looked at, so no onset is given. A clear window, in which it stays under 1 just above the plasmon, is looked for only where the plasmon lies under 5 eV.", "At 633 nm, by axis, ε is −0.91 + 15i along a, −5.7 + 27i along b and 0.40 + 18i along c. Depending on the polarisation, it reflects 51% along a, 63% along b and 52% along c, a contrast of 12 points.", "The absorption of a small sphere of it in water has no strong, clear peak between 0.5 and 5 eV, but rises to 45 μm² per μm³ by 5 eV. The sphere's plasmon needs ε₁ near −3.5 and a small ε₂.", "From 1.83 eV to 3.35 eV, ε₁ is negative for one polarisation and positive for another, and that is the widest of several such stretches. But to count as hyperbolic it has to be larger in size than ε₂ in both, and no such range is 0.05 eV wide. Within that stretch it comes nearest at 3.04 eV, where ε is 5.8 + 13i along a, −3.2 + 13i along b and 2.5 + 12i along c.", "The remaining notes are on the crystal's structure and ground state.", "Another structure of this formula, one from Alexandria in space group Cmcm, lies 30 meV per atom below the crystal."]}, "run_times": {"this_property": ["r²SCAN single point with independent-particle optics (16 atoms, 240 k-points, 120-point k-mesh for the optics, 190 bands, k·p interpolation between the k-points): 2.7 min on 4 vCPUs (Intel Xeon)."]}}